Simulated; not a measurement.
{"formula": "La2Pt4CuAl3", "space_group": "P-4m2", "property": "optical response and colour of a metal", "method": {"name": "r²SCAN", "program": "dft", "known_error": "In our tests on 21 metals, its reflectance near 633 nm missed the measured one by 4 percentage points in the median, but by 19 to 28 in copper, TiN and AuAl₂, and in an earlier test by 38 in VN."}, "notes": ["The spectrum is that of independent particles, without local fields or spin–orbit coupling. The free electrons' damping isn't calculated, but taken as 0.1 eV. The transitions between bands are smeared by 0.1 eV, and their lifetimes, which would smooth peaks and dips, are left out.", "A reflectance is a flat surface's at normal incidence, and the colour is that of its mirror reflection in daylight. They and ε are means over polarisations. The film is free-standing and has that mean ε, and the sunlight is AM1.5G. The sphere is far smaller than the wavelength, and a value for a range is a mean over photon energy. The dip is the lowest clear local minimum from 390 to 750 nm, and its place is only rough.", "r²SCAN misplaces the f levels of La, so the transitions from or to them are unreliable.", "The lowest plasmon is taken as the first energy at which ε₁ rises through zero with an ε₂ under 2, or under 5 if that zero is sharp. The strongest peak of energy loss can lie far higher. Over 8 eV ε₁ often grazes zero, so the plasmon can be many eV wide, and another zero could have counted. Its energy hasn't been tested against measurement."], "structure": {"cell": {"a": 4.251, "c": 10.614}, "sites": [["La", "2g", 0, 0.5, 0.2568], ["Pt", "1a", 0, 0, 0], ["Pt", "1b", 0.5, 0.5, 0], ["Pt", "2g", 0, 0.5, 0.6375], ["Cu", "1c", 0.5, 0.5, 0.5], ["Al", "1d", 0, 0, 0.5], ["Al", "2g", 0, 0.5, 0.8753]], "relaxed_in": "r²SCAN", "starting_structure": "a calculated one from the Alexandria database"}, "values": {"unscreened_plasma_energy_of_free_electrons_eV": 4.09, "least_unscreened_plasma_energy_over_polarisations_eV": 2.63, "polarisation_of_plasmon_and_onset": "across c", "lowest_plasmon_eV": 12.84, "interband_onset_eV": null, "reflectance_percent": {"450 nm": 52, "550 nm": 49, "633 nm": 59, "650 nm": 60}, "permittivity_at_633_nm": {"ε1": -6.0, "ε2": 15}, "dip_in_reflectance": {"wavelength_nm": 530, "reflectance_percent": 48}, "interband_ε2": {"0.5 eV": 83, "0.75 eV": 49, "1 eV": 30, "1.25 eV": 24, "1.5 eV": 21, "2 eV": 14, "3 eV": 8.7, "5 eV": 7.6}, "plasmonic_quality_−ε1/ε2_at_633_nm": 0.41, "colour_CIELAB": {"L*": 77, "a*": 6, "b*": 0, "C*": 6}, "sunlight_absorbed_by_an_opaque_piece_percent": 39, "daylight_through_a_10_nm_film_percent": 32, "width_of_hyperbolic_range_eV": 0.0, "absorption_of_a_small_sphere_in_water_um2_per_um3": {"400 to 700 nm": 21, "700 to 1350 nm": 5.7}, "mean_interband_ε2_from_800_to_2500_nm": 37}, "ground_state": {"method": "r²SCAN", "program": "dft", "energy_above_hull_meV_per_atom": 33, "magnetic_order": "none"}, "notes_on_the_results": {"notes": ["The free electrons' plasma energy is 4.09 eV (4.6 across c and 2.6 along c). The plasmon is given for light polarised across c, where the crystal conducts best. That polarisation's ε₁ first rises through zero at 3.70 eV, but with an ε₂ of 7.7 that is too damped to count as a plasmon. The lowest zero that is sharp, or has little loss, is the plasmon at 12.84 eV.", "Up to 8 eV, the mean ε₂ of the transitions between bands has a local peak of 10 at 4.2 eV. For light polarised across c, the ε₂ of the transitions between bands is already over 1 at 0.3 eV, the lowest energy that is looked at, so no onset is given. A clear window, in which it stays under 1 just above the plasmon, is looked for only where the plasmon lies under 5 eV.", "The absorption of a small sphere of it in water has no strong, clear peak between 0.5 and 5 eV, but rises to 63 μm² per μm³ by 5 eV. The sphere's plasmon needs ε₁ near −3.5 and a small ε₂.", "From 3.00 eV to 3.69 eV, ε₁ is negative for one polarisation and positive for another, and that is the widest of several such stretches. But to count as hyperbolic it has to be larger in size than ε₂ in both, and no such range is 0.05 eV wide. Within that stretch it comes nearest at 3.23 eV, where ε is −1.9 + 7.6i across c and 2.1 + 8.5i along c."]}, "run_times": {"this_property": ["r²SCAN single point with independent-particle optics (10 atoms, 294 k-points, 147-point k-mesh for the optics, 166 bands, k·p interpolation between the k-points): 2.2 min on 4 vCPUs (AMD EPYC)."]}}